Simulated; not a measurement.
{"formula": "Cs3Ta(O2)4", "space_group": "I-42m", "property": "Pockels effect", "method": {"name": "r²SCAN perturbation theory for χ⁽²⁾, the Raman tensors, the Born charges and the vibrations at Γ, in a clamped cell at 0 K and at low optical frequency", "program": "The DFT code, with our own scripts for combining those by Veithen, Gonze and Ghosez's formula", "known_error": "In our tests on ten bulk crystals with gaps over 1.5 eV in r²SCAN, a main entry was typically 16% from the measured one and 0.6 to 1.3 times it, but three or four times off against films of AlN and GaN, and other entries were rougher."}, "notes": ["r is in Voigt's notation, with x, y and z along a, b and c. Symmetry gives the entries that aren't listed, and all change sign in the inverted crystal.", "Each largest value is over all polarisations of the light and directions of the field. The field's sense, which isn't given, is the one that makes r positive, and its parts' signs follow that.", "A field E changes the refractive index n by −n³rE/2.", "A direction in square brackets is a lattice vector's.", "The values leave out spin–orbit coupling.", "The remaining notes are on the crystal's structure and ground state.", "In a wide-gap oxide of Ti, V, Nb, Ta, Mo or W, the gap in r²SCAN is typically 0 to 15% below the measured edge of absorption, by our tests."], "structure": {"cell": {"a": 7.435, "c": 8.292}, "sites": [["Cs", "2a", 0, 0, 0], ["Cs", "4d", 0, 0.5, 0.25], ["Ta", "2b", 0, 0, 0.5], ["O", "8i", 0.1294, 0.1294, 0.3227], ["O", "8i", 0.1953, 0.1953, 0.4821]], "relaxed_in": "r²SCAN", "starting_structure": "a calculated one from the Materials Project"}, "values": {"largest_r_pm_per_V": 1.56, "largest_n3r_pm_per_V": 7.09, "largest_n3r_over_the_permittivity_along_the_field_pm_per_V": 0.74, "of_the_largest_r": {"light_polarised": "along [110]", "field": "along c", "electrons_part_pm_per_V": 0.57, "ions_part_pm_per_V": 0.99, "clamped_permittivity_along_the_field": 9.6, "vibrations_that_give_most": [{"frequency_cm-1": 40, "part_pm_per_V": 0.69, "kinetic_energy": "75% on Cs, 14% on Ta and 11% on O"}, {"frequency_cm-1": 85, "part_pm_per_V": 0.22, "kinetic_energy": "68% on Cs, 19% on Ta and 13% on O"}, {"frequency_cm-1": 543, "part_pm_per_V": 0.16, "kinetic_energy": "83% on O and 17% on Ta"}]}, "r_pm_per_V": {"r63": 1.56, "r41": 0.6}, "electrons_parts_pm_per_V": {"r63": 0.57, "r41": 0.56}, "ions_parts_pm_per_V": {"r63": 0.99, "r41": 0.04}, "refractive_indices_for_light_polarised": {"across c": 1.656, "along c": 1.669}}, "ground_state": {"method": "r²SCAN", "program": "dft", "energy_above_hull_meV_per_atom": 102, "magnetic_order": "none"}, "notes_on_the_results": {"notes": ["The electrons' response keeps r²SCAN's own gap, which is about 4.0 eV on its k-mesh, though a mesh can miss the band edges. The cell is clamped, as above its acoustic resonances, so the part that a piezoelectric strain adds is left out.", "The product n³r is largest for about the same light and field as r.", "The ratio of n³r to the clamped permittivity along the field is largest for about the same light and field as r."]}, "run_times": {"this_property": ["r²SCAN DFPT Raman tensors and χ⁽²⁾ with their ground state (12 atoms, 3×3×3 k-mesh, further k-points of its own for the field's response): 25 s on 16 vCPUs (AMD EPYC).", "r²SCAN DFPT Γ-point phonons, permittivity and Born charges with their ground state (12 atoms, 45 k-points, further k-points of its own for the field's response): 51 s on 16 vCPUs (Intel Xeon).", "Together these used 20 vCPU-minutes."]}}